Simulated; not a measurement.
{"formula": "Pt2GaSn", "space_group": "P2_1/m", "property": "electric field gradients and quadrupole couplings", "method": {"name": "r²SCAN", "program": "dft", "known_error": "These runs use's own PAW data, which differ from the ground state's."}, "notes": ["The gradients are for atoms at rest. Vzz is the tensor's principal value of largest size. A coupling is the size of eQVzz/h, for the isotope's tabulated quadrupole moment Q (Stone, IAEA, INDC(NDS)-0833, 2021).", "Spin–orbit coupling is left out, which can move the gradients at and beside Pt and Sn. In our tests it moved some heavy elements' by next to nothing, and Bi's in Bi₂Se₃ by over half.", "We haven't compared a gradient at Pt with measurement, so the known error doesn't cover it."], "caution": "Some of these results are doubtful; see the notes after them.", "values": {"sites": {"Pt": {"Vzz_1e21_V_per_m2": -23.3, "asymmetry": 0.16, "Vzz_axis": "along b (towards a neighbouring Pt)"}, "Ga": {"Vzz_1e21_V_per_m2": -6.91, "asymmetry": 0.41, "isotope": "69Ga", "quadrupole_coupling_size_MHz": 28.6, "highest_NQR_line_MHz": 14.7}, "Sn": {"Vzz_1e21_V_per_m2": 8.45, "asymmetry": 0.42}}}, "structure": {"cell": {"a": 4.042, "b": 5.49, "c": 6.61, "beta": 96.42}, "sites": [["Pt", "4f", 0.2052, 0.0014, 0.2214], ["Ga", "2e", 0.6793, 0.25, 0.0928], ["Sn", "2e", 0.2605, 0.25, 0.5855]], "relaxed_in": "r²SCAN", "starting_structure": "a calculated one from the Alexandria database"}, "ground_state": {"method": "r²SCAN", "program": "dft", "energy_above_hull_meV_per_atom": 9, "magnetic_order": "none"}, "notes_on_the_results": {"notes": ["By Löwdin's projections in the DFT code, Pt's d orbitals hold 9.02 electrons, and dxy + dx²−y² − (dxz + dyz)/2 − dz² is +0.09, with z along the axis of Vzz. These counts move charge from anions to cations, so they compare only between sites with like neighbours, and to about 0.03 electron. A positive imbalance makes Vzz more positive, but uneven p orbitals, which aren't counted, often outweigh it.", "The gradient at Pt is what is left of large parts that cancel.", "At Ga and Sn, a coarser mesh of k-points may change the gradient by up to a quarter, or by 0.04 × 10²¹ V/m² where it is small."]}, "run_times": {"this_property": ["r²SCAN single point with electric field gradients (8 atoms, 2,700 k-points): 65 s on 16 vCPUs (Intel Xeon).", "r²SCAN single point with electric field gradients on a coarser k-mesh as a check (8 atoms, 1,248 k-points): 1.8 min on 4 vCPUs (Intel Xeon).", "r²SCAN single point (8 atoms, 624 k-points): 15 s on 16 vCPUs (AMD EPYC).", "Together these used 28 vCPU-minutes."]}}